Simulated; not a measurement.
{"formula": "NaTl2UI8", "space_group": "P2/m", "property": "magnetic ordering temperature, exchange couplings and magnons", "method": {"name": "r²SCAN+U (U = 1 eV on uranium) fit to collinear orders' energies, with a classical Monte Carlo", "program": "The DFT code and UppASD 6.0.2", "known_error": "Our tests had too few crystals with such spins to give its error."}, "notes": ["The couplings are from the energies of collinear orders, with the relaxed crystal held. 12 runs were made, in cells of up to 24 atoms. The k-meshes have 16 to 27 points.", "The Curie–Weiss temperature is much rougher than an ordering temperature, and can have the wrong sign where couplings compete.", "With the same couplings, quantum spins S would have mean-field and Curie–Weiss temperatures (S + 1)/S times as large as these classical ones.", "With a U the couplings and magnons may still be too strong. Classical spins order too low, which can hide that in the temperature.", "The remaining notes are on the crystal's structure and ground state.", "The ground state's moments on uranium are the spins alone, without the orbital moments that spin–orbit coupling brings. The real moments on uranium, and their order, may be quite different, or they may vanish.", "In our tests on UO₂, CeO₂ and CeF₃, the gap in r²SCAN+U was about 1 to 3 eV too narrow (against the measured gaps in Chen and Kaltsoyannis, J. Phys. Chem. C 126, 11426, 2022; Lukens et al., Chemical Science, 2023; and Itoh et al., Journal of Luminescence, 2009).", "r²SCAN+U can choose the wrong magnetic order, or give one to a crystal that really has none."], "caution": "Some of these results are doubtful; see the notes after them.", "values": {"neel_temperature_K": null}, "structure": {"cell": {"a": 7.3, "b": 9.456, "c": 8.165, "beta": 90.64}, "sites": [["Na", "1a", 0, 0, 0], ["Tl", "2l", 0.5, 0.2363, 0.5], ["U", "1b", 0, 0.5, 0], ["I", "2m", 0.2536, 0, 0.3132], ["I", "2n", 0.2064, 0.5, 0.3095], ["I", "4o", 0.2427, 0.2774, 0.8687]], "relaxed_in": "r²SCAN+U (U = 1 eV on uranium)", "starting_structure": "a calculated one from the Alexandria database"}, "ground_state": {"method": "r²SCAN+U", "program": "dft", "energy_above_hull_meV_per_atom": 88, "magnetic_order": "antiferromagnetic"}, "notes_on_the_results": {"notes": ["The fit is too poor for any of the figures below to be given as a value. Such a misfit comes from couplings of more than two spins, from orbitals that are filled differently in different orders, or from longer couplings than could be fitted.", "They are fitted to E = −Σ J e·e over pairs of unit vectors, so a positive J favours parallel spins. There are 3 couplings, out to 9.5 Å, which take in those of longer bonds. Of the couplings, 2 are too small to tell from none, and taken as none. The fit misses the energies by 1.7 meV per spin, where those energies span 6.1 meV per spin. The spins are U 1.0 μB, as their shares of the net moment when all are parallel. Spin–orbit coupling is left out, and the functional describes the f moments of U badly, so what follows may be far from the truth.", "The chief couplings in meV, each with the first atom's number of such neighbours and how their spins lie: U–U −1.71 (2 at 7.30 Å, opposed).", "All of one atom's couplings add up to: U +3.43 meV. In such a sum each counts as positive where it favours this order. In the model, parallel spins lie 3.4 meV per spin above this order, with the structure held.", "In the model this order is stable against every small turn, so no spiral, canting or other order lies lower.", "In a classical Monte Carlo (UppASD) it orders at 0.45 K, against 13 K in mean field. Its couplings of over a twentieth of the strongest join the spins only into chains. The Monte Carlo's figure then rests on what little holds the order together, and on the shape of the sample that was simulated, so it isn't given as a value. Whether and where the real crystal orders would also depend on quantum fluctuations and on the anisotropy, which is left out. The Curie–Weiss temperature is −13 K for these classical spins.", "Magnons, by UppASD's linear spin-wave theory without anisotropy: their band is 6.9 meV wide, and long waves travel at 7.6 km/s in the fastest direction. The long waves' speed in the slowest direction couldn't be settled.", "The remaining notes are on the crystal's structure and ground state.", "The ground state's band edges weren't searched for again with spin–orbit coupling, so its gap with that may be too wide."]}, "run_times": {"this_property": ["r²SCAN+U single point, 12 runs (24 atoms, spin-polarised): from 37 s (16 k-points) to 98 s (3×3×3 k-mesh) on 16 vCPUs (AMD EPYC), summing to 11 min.", "UppASD, classical Heisenberg Monte Carlo temperature scan with the model's ground state and spin waves (2 spins and 2 couplings per cell, supercells of some thousands of spins): 20 s on 16 vCPUs (AMD EPYC).", "Together these used 3.1 vCPU-hours."]}}